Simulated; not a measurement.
{"formula": "Pb2PoS", "space_group": "R-3m", "property": "spin–orbit splittings at the band edges", "method": {"name": "r²SCAN with spin–orbit coupling", "program": "dft", "known_error": "In our tests on 11 semiconductors with no atom heavier than tellurium, r²SCAN's split-off energies were typically 5% under the measured ones (in Carrier and Wei, arXiv:cond-mat/0403409), while its gaps are usually too narrow, and its spin splittings have had only one test against measurement (Sakano et al., arXiv:1205.3005)."}, "notes": ["The bands, and so the gap, were made self-consistent with spin–orbit coupling, with no atom moved.", "The remaining notes are on the crystal's structure and ground state.", "Nearly all the compounds of Po from which the hull is built are copies of like elements' compounds, so a missing competing phase is likelier than usual.", "Without spin–orbit coupling, the gap in r²SCAN+rVV10 of a compound of Pb, Bi or Po can be far wider than the real one, as it is in PbTe and Bi₂Te₃.", "With spin–orbit coupling a gap in r²SCAN+rVV10 is usually too narrow, so it needn't be nearer the real one than the gap without."], "values": {"r²SCAN_gap_without_the_coupling_eV": 0.59, "r²SCAN_gap_with_the_coupling_eV": 0.0}, "structure": {"cell": {"a": 4.443, "c": 21.683}, "sites": [["Pb", "6c", 0, 0, 0.2392], ["Po", "3a", 0, 0, 0], ["S", "3b", 0, 0, 0.5]], "relaxed_in": "r²SCAN+rVV10", "starting_structure": "a guess, made by putting other elements into another crystal's structure, with its cell estimated from like compounds, by learned potentials and a fit to DFT's volumes"}, "ground_state": {"method": "r²SCAN+rVV10", "program": "dft", "energy_above_hull_meV_per_atom": 39, "magnetic_order": "none"}, "notes_on_the_results": {"notes": ["With the coupling any gap is under 0.05 eV in this functional, so there are no band edges to tell of."]}, "run_times": {"this_property": ["r²SCAN single point, 2 runs (4 atoms): 6 s (108 k-points) and 11 s (338 k-points) on 4 vCPUs (Intel Xeon).", "r²SCAN single point with band energies, 2 runs (4 atoms, 196 k-points): 8 s (bands at 19 k-points) and 15 s (bands at 98 k-points) on 4 vCPUs (Intel Xeon).", "r²SCAN+SOC single point with band energies (4 atoms, 108 k-points, with a search for the band edges over many further k-points): 44 s on 16 vCPUs (AMD EPYC).", "Together these used 14 vCPU-minutes."]}}